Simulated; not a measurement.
{"formula": "SnOF2", "space_group": "P2_1", "property": "Bader charges", "method": {"name": "r²SCAN, with Bader's analysis of the density", "program": "our DFT code", "known_error": "In our tests on over 100 crystals, our DFT code's and VASP's mean charges of an element differed by 0.01 e in the median, and by about 0.3 e at most, in perchlorates, where our DFT code's match a calculation with all the electrons."}, "notes": ["A Bader charge is not an oxidation state: in a salt it's usually smaller, and in an alloy it also counts how the atoms share the space.", "Our own script averages the atoms' charges, and gives any maximum of the density on a bond between two like atoms of a non-metal or metalloid to those atoms.", "The values leave out spin–orbit coupling.", "The remaining notes are on the crystal's structure and ground state.", "The gap of an oxide of Zn, Cd, In or tetravalent Sn in r²SCAN is often half the real one."], "values": {"mean_charges_e": {"Sn": 2.73, "O": -1.24, "F": -0.74}, "mean_basin_volumes_Å3": {"Sn": 9.9, "O": 14.1, "F": 13.1}}, "structure": {"cell": {"a": 4.975, "b": 7.377, "c": 5.576, "beta": 101.3}, "sites": [["Sn", "2a", -0.0046, 0, 0.1776], ["Sn", "2a", 0.4702, 0.2118, 0.5755], ["O", "2a", 0.2015, 0.282, 0.7665], ["O", "2a", 0.3336, 0.9536, 0.4592], ["F", "2a", 0.2017, 0.2485, 0.2446], ["F", "2a", 0.2265, 0.6347, 0.6085], ["F", "2a", 0.2335, 0.9333, 0.9603], ["F", "2a", 0.2707, 0.6013, 0.1252]], "relaxed_in": "r²SCAN", "starting_structure": "a calculated one from the Open Quantum Materials Database"}, "ground_state": {"method": "r²SCAN", "program": "our DFT code", "energy_above_hull_meV_per_atom": 111, "magnetic_order": "none"}, "run_times": {"this_property": ["Our DFT code, r²SCAN single point with Bader charges (16 atoms, 224 k-points): 10 s on 16 vCPUs (AMD EPYC)."]}}